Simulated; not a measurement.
{"material": "amorphous Hf₈₀Si₁₅Al₅ oxide", "family": "amorphous high-κ oxides", "design": {"base": "Hf", "second": "Al", "second_percent": 5, "third": "Si", "third_percent": 15, "fourth": null, "fourth_percent": 0, "nitrogen": 0}, "nominal_atomic_percent": {"Al": 1.68, "Hf": 26.89, "O": 66.39, "Si": 5.04}, "method": "One cell of this glass, which learned potentials quenched from the melt and DFT then relaxed. One cell's values scatter about the glass's. Springs kept the hot anions from pairing. So fast a quench leaves more disorder than a real glass has, and the composition may really crystallise or unmix. VASP then calculated the cells in r²SCAN+rVV10 at one k-point, without spin. A cell counts as relaxed if no force is over 0.15 eV/Å. A learned potential proposes how the ions follow a strain or a field, and directions in which it slides are pinned. That can leave one cell's modulus a fifth too high. The moduli are Voigt's averages, an upper bound. Neighbours are counted within 1.32 times the cation's usual distance to its three nearest anions, and their means are over the cations. The mean bond length averages each kind of bond's median. The formation energy is from the elements' crystals and molecules, whose runs had their own cutoff and k-meshes, with no correction. The electrons' responses are plain r²SCAN's. The spectrum is of independent electrons on a finer mesh, with the empty bands raised by HSE06's shift. Tauc's line is fitted where α is 30,000 to 200,000 per cm, and no gap is given where it ends well below the cells' lowest transitions. The index is at 633 nm, from ε∞ in a finite field, with that spectrum's dispersion.", "check_against_measurements": {"summary": "Against measurements on dense films and bulk glasses of oxides and oxynitrides, this method's mean error, and its root-mean-square error in a change, were: density 1% low and 5% (45 cases); Young's modulus 18% low and 21% (29 cases); index 1% high and 3% (34 cases); dielectric constant κ 3% low and 37% (76 cases); Tauc gap 13% low and 23% (31 cases, and 1 with no value). Over amorphous materials of all sorts, they were 1% high and 2% for 50 bond lengths, and 1% high and 13% for 53 coordination numbers. No formation energy or thermal conductivity was compared.", "properties": {"density": {"bar": "met", "least_change_taken_as_resolved": "12%"}, "Young's modulus": {"bar": "missed, with an error in a change of 21% (23% among films), against a bar of 11% and 64% for predicting no change", "least_change_taken_as_resolved": "26%"}, "refractive index": {"bar": "missed, with an error in a change of 4.1% among films, against a bar of 3.5% and 19% for predicting no change", "least_change_taken_as_resolved": "7%"}, "dielectric constant κ": {"bar": "missed, with an error in a change of 37% (45% among films), against a bar of 15% and 90% for predicting no change", "least_change_taken_as_resolved": "57%"}, "Tauc gap": {"bar": "missed, with an error in a change of 23%, against a bar of 9% and 39% for predicting no change", "least_change_taken_as_resolved": "26%"}, "mean bond length": {"bar": "missed, with an error in a change of 2.7% among films, against a bar of 2% and 22% for predicting no change", "least_change_taken_as_resolved": "4%"}, "mean coordination number": {"bar": "missed, with an error in a change of 13% (15% among films), against a bar of 10% and 69% for predicting no change", "least_change_taken_as_resolved": "17%"}}}, "atoms_in_the_cell": {"Al": 2, "Hf": 27, "O": 67, "Si": 5}, "density_g_per_cm3": 8.259, "youngs_modulus_gpa": 145.07, "mean_coordination": 5.941, "mean_bond_length_angstrom": 2.052, "formation_energy_ev_per_atom": -3.575, "bulk_modulus_gpa": 111.898, "shear_modulus_gpa": 56.495, "failures": [], "structure_from_the_learned_potential": {"cubic_cell_side_angstrom": 10.719, "positions_angstrom": {"Al": [[6.669, 9.271, 10.483], [2.493, 3.081, 7.663]], "Hf": [[8.007, 4.436, 5.236], [0.86, 5.358, 6.151], [3.233, 10.332, 8.257], [3.044, 5.621, 3.67], [4.038, 6.772, 7.108], [0.937, 9.085, 5.798], [6.317, 9.327, 7.387], [5.436, 3.667, 7.489], [10.296, 4.147, 9.414], [4.816, 8.004, 1.926], [1.889, 10.467, 2.681], [4.224, 2.025, 10.091], [1.943, 2.863, 2.18], [3.656, 5.098, 0.231], [4.222, 9.35, 4.906], [7.218, 3.105, 0.117], [8.934, 7.44, 7.45], [9.108, 6.822, 0.041], [3.23, 1.825, 4.827], [6.58, 5.232, 2.296], [9.958, 0.984, 0.544], [5.324, 0.521, 2.428], [10.531, 5.31, 2.521], [8.048, 10.456, 4.856], [7.774, 1.469, 8.286], [7.003, 7.459, 4.603], [10.643, 2.248, 4.937]], "O": [[0.211, 7.18, 6.415], [7.242, 3.195, 6.696], [2.436, 10.375, 4.834], [7.348, 0.741, 3.134], [5.988, 9.706, 1.359], [5.497, 4.31, 0.235], [0.161, 3.431, 3.138], [0.235, 10.314, 9.765], [6.709, 10.373, 9.046], [6.619, 7.249, 2.558], [10.028, 4.126, 5.779], [8.151, 8.467, 0.129], [6.168, 9.346, 4.174], [4.466, 8.476, 8.37], [9.35, 6.015, 8.83], [8.773, 2.422, 1.611], [1.036, 5.865, 4.118], [8.707, 8.673, 3.84], [8.668, 5.129, 3.325], [3.305, 7.242, 0.637], [3.176, 3.575, 3.794], [2.716, 8.315, 6.273], [4.865, 0.763, 4.454], [6.029, 2.414, 9.043], [2.403, 8.762, 9.479], [5.711, 1.724, 0.82], [1.332, 10.495, 7.335], [9.755, 1.156, 7.908], [3.394, 1.358, 2.464], [3.999, 2.842, 6.435], [1.523, 9.24, 1.154], [9.99, 7.318, 1.998], [0.588, 8.969, 3.718], [10.019, 9.23, 7.458], [9.804, 10.132, 1.91], [1.392, 1.508, 3.825], [5.391, 7.855, 5.997], [3.842, 9.664, 2.699], [1.141, 4.361, 8.024], [3.555, 6.327, 9.138], [9.97, 0.296, 5.149], [2.894, 5.541, 5.906], [3.87, 7.479, 3.817], [2.045, 5.038, 1.904], [5.364, 7.978, 10.547], [8.281, 6.299, 5.927], [8.209, 1.179, 10.264], [2.768, 1.569, 8.545], [0.061, 2.477, 10.231], [4.555, 5.663, 2.13], [7.252, 0.395, 6.597], [6.641, 3.235, 2.721], [3.806, 3.802, 8.833], [2.94, 3.188, 0.435], [4.072, 0.058, 9.996], [10.459, 5.102, 0.465], [1.077, 1.16, 1.421], [0.088, 7.72, 10.107], [4.545, 10.384, 6.762], [1.546, 2.596, 6.131], [8.588, 2.504, 4.393], [7.286, 7.873, 8.385], [6.362, 5.433, 4.429], [7.838, 8.771, 6.074], [8.394, 3.438, 9.183], [5.547, 5.551, 7.247], [7.834, 5.168, 0.698]], "Si": [[1.043, 8.922, 10.408], [9.93, 8.769, 2.77], [3.854, 7.808, 9.841], [10.625, 10.565, 8.139], [7.894, 2.257, 2.954]]}}, "structure_relaxed_by_dft": {"cubic_cell_side_angstrom": 10.695, "positions_angstrom": {"Al": [[6.665, 9.242, 10.452], [2.498, 3.089, 7.643]], "Hf": [[7.982, 4.409, 5.222], [0.843, 5.366, 6.12], [3.222, 10.302, 8.224], [3.027, 5.609, 3.659], [4.012, 6.779, 7.086], [0.905, 9.103, 5.772], [6.311, 9.31, 7.371], [5.424, 3.688, 7.496], [10.279, 4.139, 9.366], [4.806, 7.985, 1.919], [1.887, 10.441, 2.671], [4.221, 2.0, 10.074], [1.934, 2.857, 2.175], [3.653, 5.084, 0.209], [4.212, 9.333, 4.9], [7.216, 3.094, 0.112], [8.916, 7.429, 7.427], [9.067, 6.798, 0.028], [3.226, 1.824, 4.827], [6.543, 5.209, 2.288], [9.938, 0.984, 0.54], [5.31, 0.511, 2.425], [10.502, 5.288, 2.493], [8.037, 10.412, 4.83], [7.743, 1.472, 8.25], [6.983, 7.423, 4.602], [10.627, 2.226, 4.94]], "O": [[0.186, 7.188, 6.37], [7.215, 3.17, 6.691], [2.421, 10.36, 4.821], [7.334, 0.718, 3.116], [5.969, 9.67, 1.351], [5.508, 4.319, 0.245], [0.151, 3.418, 3.144], [0.224, 10.297, 9.743], [6.694, 10.366, 9.029], [6.602, 7.218, 2.564], [10.0, 4.105, 5.78], [8.159, 8.475, 0.147], [6.163, 9.332, 4.173], [4.466, 8.469, 8.351], [9.315, 5.987, 8.795], [8.758, 2.411, 1.614], [1.014, 5.837, 4.104], [8.692, 8.628, 3.833], [8.64, 5.105, 3.323], [3.29, 7.24, 0.641], [3.164, 3.574, 3.786], [2.703, 8.331, 6.284], [4.865, 0.773, 4.443], [6.014, 2.411, 9.032], [2.39, 8.743, 9.445], [5.708, 1.726, 0.828], [1.331, 10.497, 7.321], [9.735, 1.186, 7.868], [3.385, 1.348, 2.455], [3.993, 2.874, 6.421], [1.505, 9.213, 1.148], [9.967, 7.29, 1.979], [0.601, 8.922, 3.697], [9.988, 9.225, 7.456], [9.788, 10.118, 1.926], [1.395, 1.509, 3.814], [5.381, 7.847, 5.99], [3.833, 9.637, 2.704], [1.157, 4.361, 7.99], [3.53, 6.324, 9.107], [9.997, 0.236, 5.142], [2.879, 5.547, 5.881], [3.877, 7.458, 3.821], [2.016, 5.031, 1.893], [5.363, 7.943, 10.52], [8.245, 6.266, 5.924], [8.197, 1.186, 10.231], [2.791, 1.574, 8.518], [0.07, 2.475, 10.201], [4.524, 5.646, 2.117], [7.255, 0.384, 6.568], [6.624, 3.219, 2.75], [3.801, 3.809, 8.844], [2.968, 3.179, 0.458], [4.058, 0.03, 9.987], [10.432, 5.082, 0.443], [1.075, 1.158, 1.417], [0.079, 7.688, 10.06], [4.546, 10.38, 6.743], [1.55, 2.574, 6.126], [8.577, 2.458, 4.399], [7.283, 7.877, 8.395], [6.328, 5.402, 4.422], [7.83, 8.736, 6.059], [8.375, 3.433, 9.151], [5.536, 5.57, 7.253], [7.828, 5.16, 0.704]], "Si": [[1.028, 8.895, 10.374], [9.911, 8.736, 2.759], [3.843, 7.801, 9.82], [10.599, 10.566, 8.118], [7.879, 2.236, 2.955]]}}, "run_times": ["melt and quench on the learned potential PET-MAD-S 1.6 (with VASP's single points, to correct its pressure), 6 runs (101 to 102 atoms): 6,762 to 8,358 s each on 4 vCPUs (AMD EPYC).", "r²SCAN+rVV10 relaxation in VASP, 6 runs (101 to 102 atoms): 305 to 486 s each on 16 vCPUs (AMD EPYC, Intel Xeon).", "r²SCAN response to a field in VASP, 4 runs (101 atoms): 855 to 2,008 s each on 16 vCPUs (AMD EPYC, Intel Xeon).", "r²SCAN+rVV10 force constants in VASP, 4 runs (101 atoms): 581 to 911 s each on 16 vCPUs (AMD EPYC).", "r²SCAN+rVV10 elastic constants in VASP, 6 runs (101 to 102 atoms): 770 to 1,486 s each on 16 vCPUs (AMD EPYC, Intel Xeon).", "HSE06 levels in VASP, 4 runs (101 atoms): 172 to 290 s each on 16 vCPUs (AMD EPYC, Intel Xeon).", "r²SCAN optical spectrum in VASP, 4 runs (101 atoms): 489 to 1,071 s each on 16 vCPUs (AMD EPYC, Intel Xeon)."]}